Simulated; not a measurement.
{"formula": "NaCa4(BO3)3", "space_group": "Ama2", "property": "infrared spectrum", "method": {"name": "r²SCAN, from the harmonic vibrations at Γ and the Born charges", "program": "dft", "known_error": "In our tests of r²SCAN on 200 measured infrared and Raman lines of 41 crystals, half of the frequencies were within 1.6% and nine in ten within 7%, soft ones worst, but no intensity was compared with a measurement."}, "notes": ["By symmetry, the optical modes are 21A2, seen in Raman spectra alone; and 26A1 + 23B1 + 29B2, seen in both Raman and infrared spectra.", "Only a few kinds of bond are examined in naming a mode's motion, so it may also stretch others.", "The lines are at their harmonic, transverse frequencies. Stability away from Γ wasn't calculated. Intensities are areas, averaged over directions and for a mole of the formula as it's written. A relative one has the largest as 100, and is null where symmetry forbids the line. Brackets give the direction of the field that is absorbed. Only the main shares of the kinetic energy are given.", "The remaining notes are on the crystal's structure and ground state.", "The gap in r²SCAN is typically 20 to 30% too narrow, by our tests."], "values": {"infrared_active_lines": 78, "strongest_line_cm-1": 1270, "its_intensity_km_per_mol": 2876, "total_intensity_km_per_mol": 12057, "highest_polar_longitudinal_frequency_cm-1": 1378, "lines": [{"frequency_cm-1": 47, "symmetry": "B1 (∥ a)", "relative_intensity": 0, "raman_active": true, "kinetic_energy": "O 48%, Ca 30%, Na 21%"}, {"frequency_cm-1": 47, "symmetry": "B2 (∥ b)", "relative_intensity": 0, "raman_active": true, "kinetic_energy": "Na 56%, O 37%"}, {"frequency_cm-1": 69, "symmetry": "B1 (∥ a)", "relative_intensity": 10, "raman_active": true, "kinetic_energy": "O 42%, Ca 39%, Na 17%"}, {"frequency_cm-1": 93, "symmetry": "B2 (∥ b)", "relative_intensity": 0, "raman_active": true, "kinetic_energy": "Ca 52%, O 45%"}, {"frequency_cm-1": 94, "symmetry": "A1 (∥ c)", "relative_intensity": 0, "raman_active": true, "kinetic_energy": "Na 89%"}, {"frequency_cm-1": 100, "symmetry": "B1 (∥ a)", "relative_intensity": 0, "raman_active": true, "kinetic_energy": "Na 34%, O 33%, Ca 30%"}, {"frequency_cm-1": 100, "symmetry": "A2", "relative_intensity": null, "raman_active": true, "kinetic_energy": "Na 77%"}, {"frequency_cm-1": 115, "symmetry": "A2", "relative_intensity": null, "raman_active": true, "kinetic_energy": "Ca 56%, O 35%"}, {"frequency_cm-1": 115, "symmetry": "A1 (∥ c)", "relative_intensity": 0, "raman_active": true, "kinetic_energy": "O 49%, Ca 29%, Na 15%"}, {"frequency_cm-1": 120, "symmetry": "B2 (∥ b)", "relative_intensity": 1, "raman_active": true, "kinetic_energy": "O 40%, Na 33%, Ca 21%"}, {"frequency_cm-1": 140, "symmetry": "B1 (∥ a)", "relative_intensity": 0, "raman_active": true, "kinetic_energy": "O 57%, Ca 29%"}, {"frequency_cm-1": 144, "symmetry": "A1 (∥ c)", "relative_intensity": 2, "raman_active": true, "kinetic_energy": "Na 49%, O 40%"}, {"frequency_cm-1": 146, "symmetry": "B2 (∥ b)", "relative_intensity": 0, "raman_active": true, "kinetic_energy": "Na 58%, O 22%, Ca 19%"}, {"frequency_cm-1": 150, "symmetry": "A2", "relative_intensity": null, "raman_active": true, "kinetic_energy": "O 85%", "motion": "turns BO₃ groups"}, {"frequency_cm-1": 156, "symmetry": "B2 (∥ b)", "relative_intensity": 5, "raman_active": true, "kinetic_energy": "Ca 52%, O 43%"}, {"frequency_cm-1": 160, "symmetry": "B1 (∥ a)", "relative_intensity": 0, "raman_active": true, "kinetic_energy": "O 60%, Ca 33%"}, {"frequency_cm-1": 164, "symmetry": "B2 (∥ b)", "relative_intensity": 0, "raman_active": true, "kinetic_energy": "O 50%, Ca 31%"}, {"frequency_cm-1": 166, "symmetry": "A2", "relative_intensity": null, "raman_active": true, "kinetic_energy": "O 81%"}, {"frequency_cm-1": 170, "symmetry": "A1 (∥ c)", "relative_intensity": 2, "raman_active": true, "kinetic_energy": "O 72%", "motion": "shifts BO₃ groups"}, {"frequency_cm-1": 188, "symmetry": "A1 (∥ c)", "relative_intensity": 0, "raman_active": true, "kinetic_energy": "Ca 66%, O 30%"}, {"frequency_cm-1": 196, "symmetry": "B1 (∥ a)", "relative_intensity": 3, "raman_active": true, "kinetic_energy": "Ca 55%, O 42%"}, {"frequency_cm-1": 198, "symmetry": "A2", "relative_intensity": null, "raman_active": true, "kinetic_energy": "Ca 85%"}, {"frequency_cm-1": 201, "symmetry": "A1 (∥ c)", "relative_intensity": 0, "raman_active": true, "kinetic_energy": "Ca 58%, O 30%"}, {"frequency_cm-1": 201, "symmetry": "B2 (∥ b)", "relative_intensity": 3, "raman_active": true, "kinetic_energy": "Ca 45%, O 43%"}, {"frequency_cm-1": 210, "symmetry": "A2", "relative_intensity": null, "raman_active": true, "kinetic_energy": "Ca 67%, O 31%"}, {"frequency_cm-1": 210, "symmetry": "A1 (∥ c)", "relative_intensity": 0, "raman_active": true, "kinetic_energy": "Ca 79%, O 17%"}, {"frequency_cm-1": 214, "symmetry": "B2 (∥ b)", "relative_intensity": 0, "raman_active": true, "kinetic_energy": "O 50%, Ca 35%"}, {"frequency_cm-1": 222, "symmetry": "B1 (∥ a)", "relative_intensity": 10, "raman_active": true, "kinetic_energy": "O 50%, Ca 45%"}, {"frequency_cm-1": 223, "symmetry": "A2", "relative_intensity": null, "raman_active": true, "kinetic_energy": "Ca 88%"}, {"frequency_cm-1": 226, "symmetry": "A1 (∥ c)", "relative_intensity": 1, "raman_active": true, "kinetic_energy": "O 52%, Ca 30%"}, {"frequency_cm-1": 229, "symmetry": "B2 (∥ b)", "relative_intensity": 2, "raman_active": true, "kinetic_energy": "O 42%, Ca 35%, Na 17%"}, {"frequency_cm-1": 237, "symmetry": "A2", "relative_intensity": null, "raman_active": true, "kinetic_energy": "O 70%, Ca 21%"}, {"frequency_cm-1": 242, "symmetry": "A1 (∥ c)", "relative_intensity": 2, "raman_active": true, "kinetic_energy": "Ca 54%, O 40%"}, {"frequency_cm-1": 243, "symmetry": "B2 (∥ b)", "relative_intensity": 0, "raman_active": true, "kinetic_energy": "Ca 47%, O 43%"}, {"frequency_cm-1": 244, "symmetry": "B2 (∥ b)", "relative_intensity": 0, "raman_active": true, "kinetic_energy": "O 64%, Ca 29%"}, {"frequency_cm-1": 249, "symmetry": "B1 (∥ a)", "relative_intensity": 0, "raman_active": true, "kinetic_energy": "O 67%, Ca 23%"}, {"frequency_cm-1": 251, "symmetry": "A1 (∥ c)", "relative_intensity": 0, "raman_active": true, "kinetic_energy": "Ca 71%, O 20%"}, {"frequency_cm-1": 254, "symmetry": "A2", "relative_intensity": null, "raman_active": true, "kinetic_energy": "Ca 49%, O 48%"}, {"frequency_cm-1": 261, "symmetry": "B1 (∥ a)", "relative_intensity": 7, "raman_active": true, "kinetic_energy": "O 68%, Ca 20%"}, {"frequency_cm-1": 263, "symmetry": "A1 (∥ c)", "relative_intensity": 6, "raman_active": true, "kinetic_energy": "O 48%, Ca 42%"}, {"frequency_cm-1": 268, "symmetry": "B1 (∥ a)", "relative_intensity": 0, "raman_active": true, "kinetic_energy": "O 48%, Ca 45%"}, {"frequency_cm-1": 269, "symmetry": "A2", "relative_intensity": null, "raman_active": true, "kinetic_energy": "O 78%, Ca 20%", "motion": "turns BO₃ groups"}, {"frequency_cm-1": 272, "symmetry": "B2 (∥ b)", "relative_intensity": 21, "raman_active": true, "kinetic_energy": "O 49%, Ca 42%"}, {"frequency_cm-1": 277, "symmetry": "B1 (∥ a)", "relative_intensity": 6, "raman_active": true, "kinetic_energy": "O 59%, Ca 34%"}, {"frequency_cm-1": 284, "symmetry": "A1 (∥ c)", "relative_intensity": 2, "raman_active": true, "kinetic_energy": "O 71%, Ca 17%", "motion": "shifts BO₃ groups"}, {"frequency_cm-1": 290, "symmetry": "B1 (∥ a)", "relative_intensity": 4, "raman_active": true, "kinetic_energy": "Ca 56%, O 42%"}, {"frequency_cm-1": 302, "symmetry": "B2 (∥ b)", "relative_intensity": 3, "raman_active": true, "kinetic_energy": "O 60%, Ca 38%"}, {"frequency_cm-1": 305, "symmetry": "A2", "relative_intensity": null, "raman_active": true, "kinetic_energy": "O 92%", "motion": "turns BO₃ groups"}, {"frequency_cm-1": 305, "symmetry": "B1 (∥ a)", "relative_intensity": 0, "raman_active": true, "kinetic_energy": "O 56%, Ca 42%"}, {"frequency_cm-1": 311, "symmetry": "B2 (∥ b)", "relative_intensity": 6, "raman_active": true, "kinetic_energy": "O 52%, Ca 41%"}, {"frequency_cm-1": 312, "symmetry": "A2", "relative_intensity": null, "raman_active": true, "kinetic_energy": "O 77%, Ca 18%", "motion": "turns BO₃ groups"}, {"frequency_cm-1": 313, "symmetry": "A1 (∥ c)", "relative_intensity": 0, "raman_active": true, "kinetic_energy": "O 86%", "motion": "turns BO₃ groups"}, {"frequency_cm-1": 317, "symmetry": "B2 (∥ b)", "relative_intensity": 1, "raman_active": true, "kinetic_energy": "O 77%, Ca 17%", "motion": "turns BO₃ groups"}, {"frequency_cm-1": 317, "symmetry": "B1 (∥ a)", "relative_intensity": 2, "raman_active": true, "kinetic_energy": "O 79%, Ca 20%", "motion": "turns BO₃ groups"}, {"frequency_cm-1": 323, "symmetry": "A1 (∥ c)", "relative_intensity": 33, "raman_active": true, "kinetic_energy": "Ca 49%, O 44%"}, {"frequency_cm-1": 329, "symmetry": "A2", "relative_intensity": null, "raman_active": true, "kinetic_energy": "O 48%, Ca 43%"}, {"frequency_cm-1": 331, "symmetry": "B2 (∥ b)", "relative_intensity": 2, "raman_active": true, "kinetic_energy": "Ca 79%, O 16%"}, {"frequency_cm-1": 339, "symmetry": "B1 (∥ a)", "relative_intensity": 0, "raman_active": true, "kinetic_energy": "O 80%, Ca 15%"}, {"frequency_cm-1": 339, "symmetry": "B2 (∥ b)", "relative_intensity": 0, "raman_active": true, "kinetic_energy": "O 84%"}, {"frequency_cm-1": 348, "symmetry": "A1 (∥ c)", "relative_intensity": 1, "raman_active": true, "kinetic_energy": "O 63%, Ca 26%", "motion": "shifts BO₃ groups"}, {"frequency_cm-1": 352, "symmetry": "B2 (∥ b)", "relative_intensity": 0, "raman_active": true, "kinetic_energy": "Ca 60%, O 32%"}, {"frequency_cm-1": 353, "symmetry": "B1 (∥ a)", "relative_intensity": 6, "raman_active": true, "kinetic_energy": "O 61%, Ca 36%"}, {"frequency_cm-1": 371, "symmetry": "A2", "relative_intensity": null, "raman_active": true, "kinetic_energy": "O 70%, Ca 20%"}, {"frequency_cm-1": 567, "symmetry": "A2", "relative_intensity": null, "raman_active": true, "kinetic_energy": "O 91%", "motion": "bends BO₃ groups"}, {"frequency_cm-1": 569, "symmetry": "B1 (∥ a)", "relative_intensity": 0, "raman_active": true, "kinetic_energy": "O 90%", "motion": "bends BO₃ groups"}, {"frequency_cm-1": 599, "symmetry": "B1 (∥ a)", "relative_intensity": 0, "raman_active": true, "kinetic_energy": "O 91%", "motion": "bends BO₃ groups"}, {"frequency_cm-1": 603, "symmetry": "A1 (∥ c)", "relative_intensity": 2, "raman_active": true, "kinetic_energy": "O 91%", "motion": "bends BO₃ groups"}, {"frequency_cm-1": 603, "symmetry": "A2", "relative_intensity": null, "raman_active": true, "kinetic_energy": "O 93%", "motion": "bends BO₃ groups"}, {"frequency_cm-1": 606, "symmetry": "B2 (∥ b)", "relative_intensity": 0, "raman_active": true, "kinetic_energy": "O 91%", "motion": "bends BO₃ groups"}, {"frequency_cm-1": 626, "symmetry": "A1 (∥ c)", "relative_intensity": 0, "raman_active": true, "kinetic_energy": "O 92%", "motion": "bends BO₃ groups"}, {"frequency_cm-1": 628, "symmetry": "B2 (∥ b)", "relative_intensity": 0, "raman_active": true, "kinetic_energy": "O 91%", "motion": "bends BO₃ groups"}, {"frequency_cm-1": 628, "symmetry": "A2", "relative_intensity": null, "raman_active": true, "kinetic_energy": "O 92%", "motion": "bends BO₃ groups"}, {"frequency_cm-1": 635, "symmetry": "A1 (∥ c)", "relative_intensity": 0, "raman_active": true, "kinetic_energy": "O 92%", "motion": "bends BO₃ groups"}, {"frequency_cm-1": 636, "symmetry": "B2 (∥ b)", "relative_intensity": 1, "raman_active": true, "kinetic_energy": "O 91%", "motion": "bends BO₃ groups"}, {"frequency_cm-1": 643, "symmetry": "B1 (∥ a)", "relative_intensity": 0, "raman_active": true, "kinetic_energy": "O 92%", "motion": "bends BO₃ groups"}, {"frequency_cm-1": 725, "symmetry": "A1 (∥ c)", "relative_intensity": 2, "raman_active": true, "kinetic_energy": "B 81%, O 19%", "motion": "bends BO₃ groups"}, {"frequency_cm-1": 725, "symmetry": "B2 (∥ b)", "relative_intensity": 9, "raman_active": true, "kinetic_energy": "B 81%, O 19%", "motion": "bends BO₃ groups"}, {"frequency_cm-1": 746, "symmetry": "B1 (∥ a)", "relative_intensity": 4, "raman_active": true, "kinetic_energy": "B 80%, O 20%", "motion": "bends BO₃ groups"}, {"frequency_cm-1": 754, "symmetry": "B2 (∥ b)", "relative_intensity": 0, "raman_active": true, "kinetic_energy": "B 77%, O 22%", "motion": "bends BO₃ groups"}, {"frequency_cm-1": 761, "symmetry": "B2 (∥ b)", "relative_intensity": 0, "raman_active": true, "kinetic_energy": "B 77%, O 22%", "motion": "bends BO₃ groups"}, {"frequency_cm-1": 761, "symmetry": "A1 (∥ c)", "relative_intensity": 0, "raman_active": true, "kinetic_energy": "B 77%, O 22%", "motion": "bends BO₃ groups"}, {"frequency_cm-1": 908, "symmetry": "A1 (∥ c)", "relative_intensity": 0, "raman_active": true, "kinetic_energy": "O 99%", "motion": "stretches B–O symmetrically"}, {"frequency_cm-1": 911, "symmetry": "B2 (∥ b)", "relative_intensity": 0, "raman_active": true, "kinetic_energy": "O 99%", "motion": "stretches B–O symmetrically"}, {"frequency_cm-1": 929, "symmetry": "A1 (∥ c)", "relative_intensity": 0, "raman_active": true, "kinetic_energy": "O 100%", "motion": "stretches B–O symmetrically"}, {"frequency_cm-1": 934, "symmetry": "B2 (∥ b)", "relative_intensity": 0, "raman_active": true, "kinetic_energy": "O 100%", "motion": "stretches B–O symmetrically"}, {"frequency_cm-1": 943, "symmetry": "A2", "relative_intensity": null, "raman_active": true, "kinetic_energy": "O 100%", "motion": "stretches B–O symmetrically"}, {"frequency_cm-1": 945, "symmetry": "A1 (∥ c)", "relative_intensity": 0, "raman_active": true, "kinetic_energy": "O 100%", "motion": "stretches B–O symmetrically"}, {"frequency_cm-1": 1162, "symmetry": "B1 (∥ a)", "relative_intensity": 40, "raman_active": true, "kinetic_energy": "B 75%, O 25%", "motion": "stretches B–O antisymmetrically"}, {"frequency_cm-1": 1170, "symmetry": "A2", "relative_intensity": null, "raman_active": true, "kinetic_energy": "B 75%, O 25%", "motion": "stretches B–O antisymmetrically"}, {"frequency_cm-1": 1235, "symmetry": "B1 (∥ a)", "relative_intensity": 43, "raman_active": true, "kinetic_energy": "B 75%, O 25%", "motion": "stretches B–O antisymmetrically"}, {"frequency_cm-1": 1263, "symmetry": "B1 (∥ a)", "relative_intensity": 0, "raman_active": true, "kinetic_energy": "B 74%, O 26%", "motion": "stretches B–O antisymmetrically"}, {"frequency_cm-1": 1263, "symmetry": "B2 (∥ b)", "relative_intensity": 21, "raman_active": true, "kinetic_energy": "B 74%, O 26%", "motion": "stretches B–O antisymmetrically"}, {"frequency_cm-1": 1270, "symmetry": "A1 (∥ c)", "relative_intensity": 100, "raman_active": true, "kinetic_energy": "B 74%, O 26%", "motion": "stretches B–O antisymmetrically"}, {"frequency_cm-1": 1281, "symmetry": "B2 (∥ b)", "relative_intensity": 26, "raman_active": true, "kinetic_energy": "B 73%, O 26%", "motion": "stretches B–O antisymmetrically"}, {"frequency_cm-1": 1283, "symmetry": "A1 (∥ c)", "relative_intensity": 5, "raman_active": true, "kinetic_energy": "B 73%, O 27%", "motion": "stretches B–O antisymmetrically"}, {"frequency_cm-1": 1290, "symmetry": "A2", "relative_intensity": null, "raman_active": true, "kinetic_energy": "B 73%, O 26%", "motion": "stretches B–O antisymmetrically"}, {"frequency_cm-1": 1302, "symmetry": "B2 (∥ b)", "relative_intensity": 11, "raman_active": true, "kinetic_energy": "B 74%, O 26%", "motion": "stretches B–O antisymmetrically"}, {"frequency_cm-1": 1306, "symmetry": "A2", "relative_intensity": null, "raman_active": true, "kinetic_energy": "B 72%, O 28%", "motion": "stretches B–O antisymmetrically"}, {"frequency_cm-1": 1316, "symmetry": "A1 (∥ c)", "relative_intensity": 0, "raman_active": true, "kinetic_energy": "B 74%, O 26%", "motion": "stretches B–O antisymmetrically"}]}, "structure": {"cell": {"a": 10.655, "b": 11.205, "c": 6.469}, "sites": [["Na", "4b", 0.25, 0.0727, 0.0051], ["Ca", "4a", 0, 0, 0.4318], ["Ca", "4b", 0.25, 0.3497, 0.205], ["Ca", "8c", 0.0282, 0.2861, 0.5719], ["B", "4a", 0, 0, 0.8558], ["B", "4b", 0.25, 0.1217, 0.4189], ["B", "4b", 0.25, 0.3286, 0.7792], ["O", "4a", 0, 0, 0.0672], ["O", "4b", 0.25, 0.0458, 0.5828], ["O", "4b", 0.25, 0.3602, 0.5744], ["O", "8c", 0.0284, 0.3964, 0.2506], ["O", "8c", 0.1389, 0.161, 0.3255], ["O", "8c", 0.1386, 0.3107, 0.885]], "relaxed_in": "r²SCAN", "starting_structure": "a measured one from the Crystallography Open Database"}, "ground_state": {"method": "r²SCAN", "program": "dft", "energy_above_hull_meV_per_atom": 3, "magnetic_order": "none"}, "notes_on_the_results": {"notes": ["The Born charges, as means over directions and each element's atoms, are 1.16 for Na, 2.42 for Ca, 1.96 for B and −1.86 for O. A line's dipole needn't follow from the mean Born charges, since their principal values run from 0.40 to 2.72 for B and from −2.70 to −1.03 for O."]}, "run_times": {"this_property": ["r²SCAN DFPT Γ-point phonons, permittivity and Born charges with their ground state (34 atoms, 24 k-points, further k-points of its own for the field's response): 70 s on 16 vCPUs (AMD EPYC)."]}}